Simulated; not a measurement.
{"series": "F atoms in place of O in amorphous InGaZnO₄", "what_changes": "the site, named by the metals about the O that was taken out", "about": "These values are gathered from the members' own records, and the series may have further members that aren't given here. A pair of members is compared in the methods that have both. The methods disagree on it if two put it in opposite orders, each by more than any stated margin, and it's otherwise too close to tell if one is within that margin. Signs are counted likewise. A percentage is null where the mean size is within the margin. Agreement between methods doesn't show that they're right.", "quantities": [{"quantity": "the level (+1/−1) from the conduction edge, in eV"}, {"quantity": "the formation energy at charge +1, in eV"}, {"quantity": "the formation energy at charge −1, in eV"}, {"quantity": "the Fermi level at which the ion at charge +1 would take two electrons and part into a neutral vacancy and a distant ion, from the conduction edge, in eV"}, {"quantity": "the energy of filling the same site's vacancy from ½F₂, from charge 0 to +1, with electrons at the conduction edge, in eV"}, {"quantity": "the energy of filling the same site's vacancy from ½F₂, from charge +2 to +1, with electrons at the conduction edge, in eV"}, {"quantity": "the barrier of the lowest hop found at charge +1 (F moves to another place), in eV", "methods_and_checks": ["Plane-wave PAW DFT in our DFT code, in periodic amorphous cells of about 72 metal atoms that a learned potential quenched and r²SCAN relaxed. r²SCAN found the structures, and the hybrids are single points there. DD-PBE0 has 1/ε∞ of exact exchange, and HISS is a double range-separated hybrid. Each site is an O that was chosen at random, apart from its cell's others. \"HSE06, relaxed\" is no single point, but has each structure converged again in HSE06. At each charge DFT relaxed starting structures about the site. Where a first round of those gave a form of the wanted sort, with an even number of electrons, a learned potential proposed more. The lowest form of that sort was taken, which needn't be the lowest in the cell. Where hops were searched, it then settled, step by step, into any lower minimum that it reaches with its charge kept, either over less than 0.2 eV or, if that minimum is no hop away, by a way no higher than its lowest hop. The film wasn't annealed about it. At +1 it's the ion F⁻ at the chosen O's site, or within 2.5 Å of it. At −1, r²SCAN searched for a form that traps two further electrons on metals, of which one lies within 4.2 Å of that site or of the ion. Where there is none, or the level (+1/−1) lies over the conduction edge, it's a shallow donor as far as this search shows, and any such trap is at most metastable. Its starts had the ion at or beside its site, so that form and level are for an ion that has had no time to diffuse away. Parting into a neutral vacancy and a distant ion is often lower, and is estimated apart, where both were calculated. That adds the vacancy's formation energy to that of the added ion that is its cell's lowest in r²SCAN, with no interaction or barrier. Charge 0 wasn't searched, since all three traps of one electron that we tested gave it to the band in a larger cell. A hop moves the defect by over 1.5 Å, or changes which anions are bonded to each other. It keeps its charge all the way, and in r²SCAN has a barrier back of at least 0.15 eV. Ways on which the charge leaves for a band weren't aimed at, and don't count. A move of under 2.5 Å counts only if the ion both loses a metal and gains one. Changing places with an O was hardly searched. A hop may only cross the void that it's in, and leaving that can take several times as much, so the lowest doesn't show how mobile it is. Its hops were aimed at places between the film's atoms. Most leave its own site vacant, though an O may move in. Those by way of a second vacancy, which may be far lower, weren't searched. A hop's barrier is r²SCAN's highest saddle over the start, with no zero-point energy or correction for images. Where it has several, those within 0.1 eV of that one were tested too, and some lower ones, as where its prefactor is large. Its rate adds the waiting time over any of them that lengthens the wait by a quarter or more in some method. An untested one may still be the slowest. A rate is along that one way, and counts no time in any minimum but the start. A hop's end may fall further. A single hop may be undone, so these aren't the activation energies of diffusion. A hop is a site's lowest of its sort in r²SCAN, even where the defect would sooner ionise. A site has no value where none of that sort was converged, and may have none where its search suggests a lower one, so those that have one needn't be typical. Nor has it one in a method in which the hop is shallow, with a filled level at its start or a counted saddle over the conduction edge or within 0.3 eV of it. Of a site's hops that end with the same sort of bonds among anions, only the lowest counts, and none does where a lower way was left unjoined. At 14 sites of seven such defects in two compositions, r²SCAN's search was repeated with about twice the starts and paths. Two, of F and Cl in an O's place, found lower starts and hadn't ended. Of the others' 14 lowest barriers, eight stayed within 0.05 eV, and six fell, by 3 to 23%, so a lower hop is often missed. Converged again in cells four times as large, in r²SCAN at the lower cutoff, 13 barriers moved by 0.06 eV (root mean square; 4% of their mean), and one of them by about 20%. Another, which moves 26 atoms, didn't converge there. At the same structures, 94 r²SCAN barriers, none of them O₂'s, differed in VASP by 0.05 eV (root mean square; 4% of their mean), and the oxide ion's by 9%. Against the RPA at the same structures, 131 barriers of F, Cl, N₂ and the oxide ion differed by 8% in r²SCAN, 4% in HSE06, 5% in DD-PBE0 and 14% in HISS (root mean squares, over their mean of 1.3 eV). These defects' prefactors weren't tested, and nor was the harmonic approximation. We know of no measured barrier or rate that is surely this defect's, so these values are unchecked."], "members": [{"member": "cell 1, site 81 (InGa2)", "note": "It starts from a lower form than the first search's, into which it settled.", "r²SCAN": 1.3, "DD-PBE0": 1.38, "HISS": 1.47, "HSE06, relaxed": 1.35}, {"member": "cell 1, site 94 (In3)", "r²SCAN": 1.75, "HSE06": 1.76, "DD-PBE0": 1.77, "HISS": 1.83, "HSE06, relaxed": 1.76}, {"member": "cell 1, site 97 (InGa2Zn)", "note": "Its own metals are InGaZn. Its defect led to a lower form of the cell.", "r²SCAN": 2.14, "HSE06": 2.25, "DD-PBE0": 2.28, "HISS": 2.47, "HSE06, relaxed": 2.24}, {"member": "cell 1, site 98 (InGaZn)", "r²SCAN": 2.43, "HSE06": 2.44, "DD-PBE0": 2.46, "HISS": 2.58, "HSE06, relaxed": 2.43}, {"member": "cell 2, site 148 (In2GaZn)", "note": "Its own metals are In2Ga. It starts from a lower form than the first search's, into which it settled.", "r²SCAN": 1.82, "HSE06": 1.82, "DD-PBE0": 1.85, "HISS": 2.0}, {"member": "cell 2, site 164 (InGaZn)", "r²SCAN": 1.29, "HISS": 1.38, "HSE06, relaxed": 1.35}, {"member": "cell 2, site 83 (InGaZn2)", "note": "Its own metals are InGaZn.", "r²SCAN": 1.9, "HSE06": 1.9, "DD-PBE0": 1.87, "HISS": 1.87}, {"member": "cell 3, site 110 (In2Zn)", "note": "It starts from a lower form than the first search's, into which it settled.", "r²SCAN": 0.68, "HSE06": 0.66, "HISS": 0.62}, {"member": "cell 3, site 145 (Ga2Zn)", "note": "Its own metals are GaZn.", "r²SCAN": 1.16, "HSE06": 1.14, "DD-PBE0": 1.15, "HSE06, relaxed": 1.14}, {"member": "cell 3, site 151 (In3Zn)", "r²SCAN": 2.01, "HSE06": 2.1, "DD-PBE0": 2.14, "HISS": 2.31, "HSE06, relaxed": 2.08}, {"member": "cell 3, site 72 (In2GaZn)", "note": "Its own metals are InGaZn.", "r²SCAN": 1.7, "HSE06": 1.76, "DD-PBE0": 1.79, "HISS": 1.99, "HSE06, relaxed": 1.76}, {"member": "cell 4, site 130 (Ga2Zn)", "note": "Its own metals are GaZn.", "DD-PBE0": 1.15, "HISS": 1.2}, {"member": "cell 4, site 136 (In3Ga)", "note": "Its own metals are In2Ga.", "r²SCAN": 1.82, "HSE06": 1.88, "DD-PBE0": 1.89, "HISS": 1.98, "HSE06, relaxed": 1.88}, {"member": "cell 4, site 162 (InGaZn)", "r²SCAN": 1.46, "HSE06": 1.55, "DD-PBE0": 1.57, "HISS": 1.71, "HSE06, relaxed": 1.56}, {"member": "cell 4, site 92 (In3Zn)", "r²SCAN": 1.97, "HSE06": 2.0, "DD-PBE0": 2.01, "HISS": 2.13, "HSE06, relaxed": 2.0}, {"member": "cell 5, site 102 (In2GaZn)", "note": "Its own metals are InGaZn.", "r²SCAN": 2.36, "HSE06": 2.41, "DD-PBE0": 2.42, "HISS": 2.49, "HSE06, relaxed": 2.41}, {"member": "cell 5, site 152 (InGaZn)", "r²SCAN": 2.78, "HSE06": 2.87, "DD-PBE0": 2.92, "HISS": 3.17, "HSE06, relaxed": 2.86}, {"member": "cell 5, site 92 (In3Ga)", "r²SCAN": 2.41, "HSE06": 2.47, "DD-PBE0": 2.51, "HISS": 2.65, "HSE06, relaxed": 2.46}, {"member": "cell 5, site 96 (InGa2Zn)", "note": "Its own metals are InGaZn.", "r²SCAN": 1.58, "HSE06": 1.58, "HISS": 1.66, "HSE06, relaxed": 1.58}, {"member": "cell 6, site 119 (In3Zn)", "r²SCAN": 2.12, "HSE06": 2.15, "DD-PBE0": 2.16, "HISS": 2.16, "HSE06, relaxed": 2.15}, {"member": "cell 6, site 132 (GaZn3)", "note": "Its own metals are GaZn.", "r²SCAN": 0.62, "HSE06": 0.68, "DD-PBE0": 0.69, "HISS": 0.8, "HSE06, relaxed": 0.67}, {"member": "cell 6, site 73 (In3Ga)", "note": "Its own metals are In2Ga.", "r²SCAN": 2.08, "HSE06": 2.0, "DD-PBE0": 2.0, "HISS": 1.98, "HSE06, relaxed": 1.99}, {"member": "cell 7, site 114 (InGa2Zn)", "note": "Its own metals are InGaZn. It starts from a lower form than the first search's, into which it settled.", "r²SCAN": 1.44, "HSE06": 1.29, "DD-PBE0": 1.24, "HISS": 0.95, "HSE06, relaxed": 1.31}, {"member": "cell 7, site 117 (InGaZn)", "note": "It starts from a lower form than the first search's, into which it settled.", "HISS": 1.45, "HSE06, relaxed": 1.25}, {"member": "cell 7, site 140 (In2Ga)", "note": "Its own metals are InGa.", "r²SCAN": 1.58, "HSE06": 1.63, "DD-PBE0": 1.65, "HISS": 1.75, "HSE06, relaxed": 1.63}, {"member": "cell 7, site 153 (InGaZn)", "r²SCAN": 2.1, "HSE06": 2.19, "DD-PBE0": 2.21, "HISS": 2.3, "HSE06, relaxed": 2.16}, {"member": "cell 8, site 114 (Ga2Zn)", "note": "Its own metals are GaZn.", "r²SCAN": 1.75, "HSE06": 1.96, "DD-PBE0": 1.99, "HISS": 2.23, "HSE06, relaxed": 1.96}, {"member": "cell 8, site 126 (Ga2Zn)", "note": "Its own metals are Ga2. It starts from a lower form than the first search's, into which it settled.", "HSE06": 1.69, "DD-PBE0": 1.64, "HISS": 1.48}, {"member": "cell 8, site 155 (In3Zn)", "note": "Its own metals are In3.", "r²SCAN": 2.23, "HSE06": 2.19, "DD-PBE0": 2.2, "HISS": 2.24}]}, {"quantity": "the barrier of the lowest hop found at charge +1 (F changes places with an O), in eV", "methods_and_checks": ["Plane-wave PAW DFT in our DFT code, in periodic amorphous cells of about 72 metal atoms that a learned potential quenched and r²SCAN relaxed. r²SCAN found the structures, and the hybrids are single points there. DD-PBE0 has 1/ε∞ of exact exchange, and HISS is a double range-separated hybrid. Each site is an O that was chosen at random, apart from its cell's others. \"HSE06, relaxed\" is no single point, but has each structure converged again in HSE06. At each charge DFT relaxed starting structures about the site. Where a first round of those gave a form of the wanted sort, with an even number of electrons, a learned potential proposed more. The lowest form of that sort was taken, which needn't be the lowest in the cell. Where hops were searched, it then settled, step by step, into any lower minimum that it reaches with its charge kept, either over less than 0.2 eV or, if that minimum is no hop away, by a way no higher than its lowest hop. The film wasn't annealed about it. At +1 it's the ion F⁻ at the chosen O's site, or within 2.5 Å of it. At −1, r²SCAN searched for a form that traps two further electrons on metals, of which one lies within 4.2 Å of that site or of the ion. Where there is none, or the level (+1/−1) lies over the conduction edge, it's a shallow donor as far as this search shows, and any such trap is at most metastable. Its starts had the ion at or beside its site, so that form and level are for an ion that has had no time to diffuse away. Parting into a neutral vacancy and a distant ion is often lower, and is estimated apart, where both were calculated. That adds the vacancy's formation energy to that of the added ion that is its cell's lowest in r²SCAN, with no interaction or barrier. Charge 0 wasn't searched, since all three traps of one electron that we tested gave it to the band in a larger cell. A hop moves the defect by over 1.5 Å, or changes which anions are bonded to each other. It keeps its charge all the way, and in r²SCAN has a barrier back of at least 0.15 eV. Ways on which the charge leaves for a band weren't aimed at, and don't count. A move of under 2.5 Å counts only if the ion both loses a metal and gains one. Changing places with an O was hardly searched. A hop may only cross the void that it's in, and leaving that can take several times as much, so the lowest doesn't show how mobile it is. Its hops were aimed at places between the film's atoms. Most leave its own site vacant, though an O may move in. Those by way of a second vacancy, which may be far lower, weren't searched. A hop's barrier is r²SCAN's highest saddle over the start, with no zero-point energy or correction for images. Where it has several, those within 0.1 eV of that one were tested too, and some lower ones, as where its prefactor is large. Its rate adds the waiting time over any of them that lengthens the wait by a quarter or more in some method. An untested one may still be the slowest. A rate is along that one way, and counts no time in any minimum but the start. A hop's end may fall further. A single hop may be undone, so these aren't the activation energies of diffusion. A hop is a site's lowest of its sort in r²SCAN, even where the defect would sooner ionise. A site has no value where none of that sort was converged, and may have none where its search suggests a lower one, so those that have one needn't be typical. Nor has it one in a method in which the hop is shallow, with a filled level at its start or a counted saddle over the conduction edge or within 0.3 eV of it. Of a site's hops that end with the same sort of bonds among anions, only the lowest counts, and none does where a lower way was left unjoined. At 14 sites of seven such defects in two compositions, r²SCAN's search was repeated with about twice the starts and paths. Two, of F and Cl in an O's place, found lower starts and hadn't ended. Of the others' 14 lowest barriers, eight stayed within 0.05 eV, and six fell, by 3 to 23%, so a lower hop is often missed. Converged again in cells four times as large, in r²SCAN at the lower cutoff, 13 barriers moved by 0.06 eV (root mean square; 4% of their mean), and one of them by about 20%. Another, which moves 26 atoms, didn't converge there. At the same structures, 94 r²SCAN barriers, none of them O₂'s, differed in VASP by 0.05 eV (root mean square; 4% of their mean), and the oxide ion's by 9%. Against the RPA at the same structures, 131 barriers of F, Cl, N₂ and the oxide ion differed by 8% in r²SCAN, 4% in HSE06, 5% in DD-PBE0 and 14% in HISS (root mean squares, over their mean of 1.3 eV). These defects' prefactors weren't tested, and nor was the harmonic approximation. We know of no measured barrier or rate that is surely this defect's, so these values are unchecked."], "members": [{"member": "cell 6, site 166 (InGaZn2)", "r²SCAN": 1.39, "HSE06": 1.43, "DD-PBE0": 1.44, "HISS": 1.52, "HSE06, relaxed": 1.43}, {"member": "cell 8, site 160 (InZn3)", "note": "Its own metals are InZn2.", "r²SCAN": 1.93, "HSE06": 2.04, "DD-PBE0": 2.07, "HISS": 2.28, "HSE06, relaxed": 2.03}], "agreement": {"margin": 0.05, "all methods": {"on_each_member's_sign": {"agree": 2, "disagree": 0}, "on_each_pair's_order": {"agree": 1, "disagree": 0}}, "HSE06 against r²SCAN": {"on_each_member's_sign": {"agree": 2, "disagree": 0}, "on_each_pair's_order": {"agree": 1, "disagree": 0}, "mean_difference": 0.075, "mean_absolute_difference_as_percent_of_the_mean_size": 4.5, "mean_absolute_difference_in_changes_between_members_as_percent_of_their_mean_size": 13.0}, "DD-PBE0 against r²SCAN": {"on_each_member's_sign": {"agree": 2, "disagree": 0}, "on_each_pair's_order": {"agree": 1, "disagree": 0}, "mean_difference": 0.095, "mean_absolute_difference_as_percent_of_the_mean_size": 5.7, "mean_absolute_difference_in_changes_between_members_as_percent_of_their_mean_size": 16.7}, "HISS against r²SCAN": {"on_each_member's_sign": {"agree": 2, "disagree": 0}, "on_each_pair's_order": {"agree": 1, "disagree": 0}, "mean_difference": 0.24, "mean_absolute_difference_as_percent_of_the_mean_size": 14.5, "mean_absolute_difference_in_changes_between_members_as_percent_of_their_mean_size": 40.7}, "HSE06, relaxed against r²SCAN": {"on_each_member's_sign": {"agree": 2, "disagree": 0}, "on_each_pair's_order": {"agree": 1, "disagree": 0}, "mean_difference": 0.07, "mean_absolute_difference_as_percent_of_the_mean_size": 4.2, "mean_absolute_difference_in_changes_between_members_as_percent_of_their_mean_size": 11.1}}}]}